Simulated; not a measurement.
{"material": "amorphous SiO₂/largely crystalline HfO₂ with an oxide layer of 50% Sc and 50% Te", "family": "dipole layers between amorphous silica and largely crystalline hafnia", "design": {"dopant": "Sc", "codopant": "Te", "share": 50}, "added_cations_1e14_per_cm2": {"Sc": 3.63, "Te": 3.63}, "method": "Learned potentials made this structure. NEP89 quenched the two films, and PET-MAD relaxed them, and then, with every mass set to 25 u, melted the middle of the stack at 5000 K, held it at 3200 K for 4.5 ps, cooled it to 1400 K in 9 ps and then to 100 K, and relaxed it. r²SCAN at 500 eV (PAW, Γ point, dipole correction) then relaxed it for up to 12 steps, towards 0.12 eV/Å. Atoms tagged 0 stayed where the potentials put them, and those tagged 2 moved as one body. The undoped stacks' and crystalline oxides' values were calculated beforehand in the DFT code, with the same PAW files. A threshold shift is the vacuum step of a blank, which is the same stack with a layer of HfO₂, less this stack's.", "check_against_measurements": "This method missed its check: for six elements, differences between mean shifts were 0.32 V off, where 0.25 was allowed and predicting no change gives 0.44. That supports a large change's direction, and not its size. The other quantities are unchecked. Measured with Sc alone, in other stacks: −0.05 V for a whole film of its oxide, with fixed charge taken out (Adachi et al., ECS Transactions 11(4), 157, 2007). No measured shift was compared for Te.", "limits": "There is no silicon channel, gate metal or fixed charge, and the layer was put at the interface by hand. The potentials have no explicit long-range electrostatics. PET-MAD's energies favour large dipoles more than r²SCAN's do, so it probably exaggerates differences between layers. The slab's free faces can set its gap. The melt's height is fixed by an assumed volume for each oxide, which the added thickness mostly repeats.", "note": "This is one small glass. Its step scatters from glass to glass by 0.6 to 1.2 V, depending on the layer, so only the mean of many is a prediction. A state's shares are as the DFT code divides it among the atoms, and another division would give other shares.", "zero_of_the_shifts": "The blank only adds HfO₂ to HfO₂, which should shift nothing, yet its vacuum step lies 0.26 ± 0.05 V from that of the stack with no layer, for an unknown cause. So the zero of these shifts is unsure by about that much, and those from the blank were mostly more negative than the measured ones.", "threshold_shift_of_all_cells_V": {"mean": -0.511, "standard_error": 0.065, "cells": 126, "mean_from_the_stack_with_no_layer": -0.248}, "r2SCAN": {"vacuum_step_hafnia_less_silica_eV": -2.372, "slab_gap_eV": 2.372, "highest_filled_state_shares": {"O": 0.96, "Si": 0.04, "Hf": 0.0, "Sc": 0.0, "Te": 0.01}, "lowest_empty_state_shares": {"O": 0.46, "Si": 0.03, "Hf": 0.02, "Sc": 0.0, "Te": 0.48}, "threshold_shift_V": 0.746, "largest_force_left_eV_per_angstrom": 0.049, "dopants": {"Sc": {"effective_coordination_number": 5.14, "oxygen_bond_angstrom": 2.078, "share_of_its_oxygens_on_Si": 0.41, "share_of_its_oxygens_on_Hf": 0.53}, "Te": {"effective_coordination_number": 2.95, "oxygen_bond_angstrom": 1.91, "share_of_its_oxygens_on_Si": 0.5, "share_of_its_oxygens_on_Hf": 0.33}}, "Si_O_Si_bridges": 41, "oxygens_on_one_Si": 15, "O_O_bonds": 0}, "structure_from_the_learned_potentials": {"cell_angstrom": [10.5, 10.5, 29.0], "elements": "O Si O O O O O O O O O O O Si Si Si O O Si Si O O O O Si Si O Si Si O Si O Si O O O O Si O Si Si O O O Si O O O O O Si O O O O O O O Si O Si O Si O O Si Si Si Si O O O O Hf O O O Hf O O O Hf O O Hf O O Hf Hf O O Hf O O O O Hf O O O O Hf Hf O Hf O Hf Hf O Hf O O O Hf O O Hf O O Hf O O O Hf Hf O Hf O O O O Hf Hf O O Hf O O O O O Hf O O O O O Sc Sc O O O O Sc Te O Te Te O Sc O O O O O Te", "tags": "1001100011101111001100100000111001101100011111010110100111100001110011001211212221112211222111111221212222212112122211212211211122122112211122211111111111111111111111", "positions_angstrom": [[1.235, 6.572, 13.748], [8.002, 7.991, 5.898], [7.133, 3.147, 7.269], [7.837, 6.612, 9.365], [2.006, 6.216, 10.96], [8.863, 3.274, 5.361], [6.727, 7.056, 5.512], [1.797, 2.548, 8.348], [10.339, 7.4, 11.747], [2.447, 9.1, 15.106], [0.901, 4.23, 9.767], [3.029, 1.208, 6.434], [8.087, 8.586, 12.192], [6.914, 2.35, 11.282], [4.972, 1.984, 15.516], [3.683, 4.174, 14.131], [7.755, 9.486, 5.236], [6.931, 1.698, 5.012], [4.712, 4.445, 11.216], [3.098, 9.605, 11.792], [6.109, 5.636, 7.644], [7.339, 0.576, 7.373], [9.421, 3.029, 10.026], [2.779, 5.827, 8.25], [5.842, 5.8, 6.057], [6.678, 1.872, 8.14], [9.803, 2.257, 7.817], [6.895, 0.259, 5.814], [4.742, 9.096, 9.354], [2.064, 3.846, 14.342], [1.364, 7.095, 12.172], [10.271, 7.116, 8.029], [10.006, 3.238, 6.498], [0.265, 2.2, 12.318], [5.484, 3.066, 11.488], [5.298, 10.439, 5.816], [3.49, 4.226, 10.2], [0.848, 3.096, 15.198], [10.113, 4.796, 6.944], [2.876, 5.554, 6.65], [8.895, 7.682, 8.688], [7.045, 2.068, 9.692], [7.266, 7.85, 16.537], [5.92, 9.817, 10.16], [9.469, 8.736, 11.404], [4.27, 5.116, 15.322], [8.03, 8.326, 7.483], [8.084, 4.141, 16.716], [1.516, 6.285, 6.065], [7.057, 1.053, 12.198], [0.703, 0.829, 11.482], [4.183, 9.732, 7.982], [7.98, 3.431, 12.048], [0.881, 2.665, 5.849], [4.234, 6.1, 5.926], [9.292, 8.775, 9.797], [6.608, 2.182, 15.759], [3.414, 9.123, 10.3], [2.264, 5.155, 9.704], [3.01, 3.944, 6.457], [10.464, 6.344, 6.606], [6.355, 4.455, 5.242], [4.367, 0.51, 7.02], [0.581, 1.189, 9.943], [2.204, 8.424, 12.411], [6.233, 6.31, 9.127], [2.219, 2.569, 6.768], [7.271, 3.165, 5.656], [0.333, 2.587, 9.095], [5.248, 7.582, 9.071], [9.401, 7.14, 5.599], [5.075, 1.674, 7.922], [7.516, 1.991, 20.292], [9.22, 10.059, 23.56], [4.417, 7.725, 16.231], [9.214, 2.175, 18.354], [5.72, 8.595, 22.166], [9.205, 5.976, 19.934], [2.22, 0.818, 21.98], [2.221, 3.343, 22.168], [7.47, 0.852, 23.936], [7.497, 8.526, 18.598], [3.916, 9.884, 20.043], [5.73, 7.039, 18.348], [7.469, 7.476, 22.456], [3.968, 6.103, 23.927], [4.508, 0.416, 15.504], [3.979, 3.171, 18.626], [2.22, 10.06, 23.561], [3.971, 8.911, 23.987], [9.218, 0.812, 21.977], [5.704, 0.459, 19.872], [6.419, 8.778, 14.13], [6.929, 6.062, 14.782], [0.29, 7.997, 16.341], [7.429, 7.231, 20.314], [7.374, 3.095, 18.486], [3.97, 0.853, 23.931], [2.22, 8.593, 22.169], [7.51, 9.958, 20.112], [5.721, 6.069, 21.975], [2.272, 5.854, 19.832], [3.97, 2.228, 22.46], [9.22, 3.338, 22.171], [5.72, 4.812, 23.556], [7.467, 3.662, 23.986], [3.968, 7.479, 22.458], [5.581, 6.156, 16.453], [7.469, 8.91, 23.983], [0.613, 3.158, 18.495], [3.912, 1.927, 20.281], [0.471, 3.66, 23.986], [7.574, 4.699, 19.679], [5.721, 10.061, 23.56], [9.222, 8.59, 22.168], [0.467, 6.101, 23.936], [9.231, 0.621, 19.812], [3.978, 7.151, 20.277], [9.223, 6.062, 21.975], [2.21, 0.473, 19.87], [2.214, 6.067, 21.977], [3.971, 3.662, 23.986], [2.17, 1.783, 18.28], [0.426, 8.431, 18.484], [0.47, 7.473, 22.461], [0.489, 7.199, 20.301], [5.706, 5.776, 19.88], [0.484, 9.89, 19.972], [0.471, 8.909, 23.988], [7.469, 6.104, 23.928], [0.215, 4.698, 19.702], [2.22, 4.811, 23.559], [7.469, 2.225, 22.462], [2.343, 4.352, 18.459], [5.756, 1.926, 18.464], [0.47, 2.224, 22.46], [5.72, 3.345, 22.166], [9.181, 9.715, 18.234], [4.089, 4.633, 20.138], [0.499, 1.933, 20.29], [5.723, 0.819, 21.979], [9.22, 4.81, 23.56], [0.468, 0.85, 23.932], [9.773, 3.276, 14.5], [5.752, 9.594, 18.324], [5.562, 4.519, 17.967], [4.059, 4.862, 12.684], [6.443, 9.741, 12.033], [4.484, 9.124, 14.73], [1.227, 1.544, 15.408], [10.255, 10.08, 11.879], [2.233, 0.472, 11.892], [2.19, 7.199, 18.349], [3.999, 8.435, 18.571], [1.832, 7.328, 15.524], [4.427, 9.673, 12.726], [7.872, 3.578, 14.969], [9.848, 3.769, 11.658], [0.56, 3.789, 16.613], [2.548, 0.634, 16.486], [9.22, 7.178, 18.396], [2.226, 9.74, 17.995], [4.546, 2.773, 14.169], [3.92, 2.469, 16.646], [5.754, 5.459, 10.455], [7.869, 7.75, 14.739]]}, "structure_after_r2SCAN": {"cell_angstrom": [10.5, 10.5, 29.0], "elements": "O Si O O O O O O O O O O O Si Si Si O O Si Si O O O O Si Si O Si Si O Si O Si O O O O Si O Si Si O O O Si O O O O O Si O O O O O O O Si O Si O Si O O Si Si Si Si O O O O Hf O O O Hf O O O Hf O O Hf O O Hf Hf O O Hf O O O O Hf O O O O Hf Hf O Hf O Hf Hf O Hf O O O Hf O O Hf O O Hf O O O Hf Hf O Hf O O O O Hf Hf O O Hf O O O O O Hf O O O O O Sc Sc O O O O Sc Te O Te Te O Sc O O O O O Te", "tags": "1001100011101111001100100000111001101100011111010110100111100001110011001211212221112211222111111221212222212112122211212211211122122112211122211111111111111111111111", "positions_angstrom": [[1.263, 6.601, 13.712], [8.002, 7.991, 5.898], [7.133, 3.147, 7.269], [7.864, 6.609, 9.374], [2.028, 6.201, 10.939], [8.863, 3.274, 5.361], [6.727, 7.056, 5.512], [1.797, 2.548, 8.348], [10.375, 7.415, 11.699], [2.574, 9.15, 15.004], [0.918, 4.211, 9.782], [3.029, 1.208, 6.434], [8.121, 8.58, 12.154], [6.964, 2.389, 11.26], [5.117, 2.073, 15.374], [3.8, 4.252, 14.048], [7.755, 9.486, 5.236], [6.931, 1.698, 5.012], [4.753, 4.458, 11.161], [3.138, 9.599, 11.76], [6.109, 5.636, 7.644], [7.339, 0.576, 7.373], [9.454, 2.997, 10.028], [2.779, 5.827, 8.25], [5.842, 5.8, 6.057], [6.678, 1.872, 8.14], [9.803, 2.257, 7.817], [6.895, 0.259, 5.814], [4.776, 9.107, 9.336], [2.18, 3.943, 14.257], [1.396, 7.1, 12.131], [10.271, 7.116, 8.029], [10.006, 3.238, 6.498], [0.323, 2.207, 12.282], [5.526, 3.09, 11.456], [5.298, 10.439, 5.816], [3.515, 4.209, 10.171], [0.936, 3.218, 15.085], [10.113, 4.796, 6.944], [2.876, 5.554, 6.65], [8.895, 7.682, 8.688], [7.075, 2.077, 9.68], [7.445, 7.906, 16.402], [5.939, 9.868, 10.13], [9.509, 8.75, 11.367], [4.451, 5.18, 15.218], [8.03, 8.326, 7.483], [8.149, 4.317, 16.544], [1.516, 6.285, 6.065], [7.121, 1.104, 12.192], [0.743, 0.826, 11.464], [4.183, 9.732, 7.982], [8.036, 3.48, 11.998], [0.881, 2.665, 5.849], [4.234, 6.1, 5.926], [9.295, 8.805, 9.771], [6.755, 2.288, 15.598], [3.45, 9.099, 10.279], [2.284, 5.136, 9.69], [3.01, 3.944, 6.457], [10.464, 6.344, 6.606], [6.355, 4.455, 5.242], [4.367, 0.51, 7.02], [0.602, 1.151, 9.92], [2.256, 8.415, 12.383], [6.265, 6.323, 9.105], [2.219, 2.569, 6.768], [7.271, 3.165, 5.656], [0.332, 2.55, 9.084], [5.301, 7.607, 9.059], [9.401, 7.14, 5.599], [5.075, 1.674, 7.922], [7.672, 2.085, 20.115], [9.381, 10.14, 23.382], [4.582, 7.791, 16.125], [9.362, 2.287, 18.171], [5.88, 8.677, 21.989], [9.361, 6.065, 19.764], [2.381, 0.9, 21.802], [2.382, 3.425, 21.991], [7.631, 0.934, 23.758], [7.658, 8.62, 18.432], [4.075, 9.981, 19.866], [5.904, 7.14, 18.196], [7.63, 7.558, 22.279], [4.129, 6.185, 23.75], [4.632, 0.514, 15.385], [4.132, 3.277, 18.469], [2.381, 10.142, 23.384], [4.132, 8.993, 23.81], [9.379, 0.894, 21.8], [5.863, 0.556, 19.694], [6.573, 8.986, 14.118], [7.06, 6.24, 14.558], [0.421, 8.082, 16.208], [7.59, 7.322, 20.148], [7.523, 3.203, 18.305], [4.131, 0.934, 23.754], [2.381, 8.675, 21.992], [7.669, 10.054, 19.942], [5.882, 6.151, 21.797], [2.425, 5.954, 19.656], [4.131, 2.31, 22.283], [9.381, 3.42, 21.994], [5.881, 4.894, 23.379], [7.628, 3.744, 23.809], [4.129, 7.561, 22.281], [5.778, 6.252, 16.308], [7.63, 8.992, 23.806], [0.765, 3.265, 18.33], [4.064, 2.019, 20.11], [0.632, 3.741, 23.809], [7.741, 4.796, 19.502], [5.882, 10.143, 23.382], [9.382, 8.672, 21.991], [0.628, 6.182, 23.759], [9.383, 0.725, 19.629], [4.138, 7.248, 20.099], [9.384, 6.144, 21.798], [2.365, 0.569, 19.696], [2.375, 6.149, 21.8], [4.131, 3.744, 23.809], [2.317, 1.891, 18.114], [0.572, 8.532, 18.329], [0.63, 7.555, 22.284], [0.648, 7.296, 20.131], [5.864, 5.866, 19.713], [0.635, 9.991, 19.809], [0.631, 8.991, 23.81], [7.63, 6.185, 23.75], [0.375, 4.798, 19.538], [2.38, 4.893, 23.382], [7.63, 2.307, 22.284], [2.494, 4.452, 18.294], [5.914, 2.027, 18.297], [0.631, 2.306, 22.283], [5.881, 3.427, 21.988], [9.336, 9.828, 18.064], [4.239, 4.732, 19.982], [0.653, 2.029, 20.116], [5.883, 0.901, 21.802], [9.381, 4.892, 23.383], [0.629, 0.932, 23.754], [9.852, 3.385, 14.38], [5.914, 9.699, 18.149], [5.717, 4.617, 17.83], [4.13, 4.953, 12.607], [6.497, 9.802, 11.985], [4.616, 9.202, 14.655], [1.3, 1.668, 15.323], [10.289, 10.081, 11.878], [2.276, 0.465, 11.866], [2.342, 7.298, 18.175], [4.164, 8.53, 18.394], [1.95, 7.393, 15.415], [4.49, 9.676, 12.663], [7.966, 3.724, 14.804], [9.92, 3.783, 11.612], [0.642, 3.955, 16.475], [2.671, 0.75, 16.334], [9.378, 7.281, 18.242], [2.38, 9.849, 17.843], [4.657, 2.849, 14.035], [4.07, 2.578, 16.5], [5.787, 5.466, 10.412], [8.019, 7.896, 14.591]]}, "run_times": ["melt and quench of 2 cells with the learned potential PET-MAD, 64 runs (166 atoms): 2,055 to 4,814 s each on 4 vCPUs (AMD EPYC, Intel Xeon).", "r²SCAN relaxation, 128 runs (166 atoms): 116 to 928 s each on 16 vCPUs (AMD EPYC, Intel Xeon).", "HSE06 single point, 4 runs (166 atoms): 445 to 542 s each on 16 vCPUs (AMD EPYC)."]}